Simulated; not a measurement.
{"formula": "MoSi2", "space_group": "I4/mmm", "property": "the elastic constants, and the bulk, shear and Young's moduli, in a hybrid", "method": {"name": "small strains in a hybrid, starting from the crystal as relaxed in HSEsol", "program": "dft", "run_in": "HSEsol", "as_run": ["The DFT code strained the relaxed crystal in HSEsol. Its stresses are corrected for a coarse k-mesh by runs of r²SCAN. r²SCAN has next to no gap there, so that correction is rough."], "in_general": "The crystal is strained slightly along each independent direction, in the hybrid that relaxed it and its own magnetic order. Each cell's atoms are relaxed on a coarse k-mesh, and r²SCAN's change of stress on a fine one corrects for that, except in a magnetic or correlated insulator, or where a strain nearly closes r²SCAN's gap. The moduli are Hill's means at 0 K. The DFT code relaxes the crystal and each strained cell's atoms, and gives the stresses. Our own scripts combine them and fit the constants.", "caveats": ["Those differ slightly, which adds to the error of any difference between the runs, and can by itself fail a check."]}, "caution": "Some of these results are doubtful; see the notes after them.", "values": {"bulk_modulus_in_GPa": 239, "shear_modulus_in_GPa": 211, "Young's_modulus_in_GPa": 490}, "structure": {"cell": {"a": 3.175, "c": 7.768}, "sites": [["Mo", "2a", 0, 0, 0], ["Si", "4e", 0, 0, 0.336]], "relaxed_in": "HSEsol", "starting_structure": "a measured one from the Crystallography Open Database"}, "notes_on_the_results": {"notes": ["The DFT code strained the relaxed crystal in HSEsol. Its stresses are corrected for a coarse k-mesh by runs of r²SCAN. r²SCAN has next to no gap there, so that correction is rough.", "Elastic constants in GPa (atoms relaxed under strains of about 2%, x along a and y in the plane of a and b): C₁₁ = 459, C₁₂ = 130, C₁₃ = 102, C₃₃ = 576, C₄₄ = 230, C₆₆ = 219.", "A polycrystal, by Hill's mean: bulk modulus 239 GPa, shear modulus 211 GPa, Young's modulus 490 GPa, Poisson's ratio 0.16.", "With 864 k-points on the coarse mesh in place of 576, the bulk and shear moduli are 239 and 212 GPa, and single strains' stiffnesses move by up to 1%.", "Held at the hybrid's lattice and not its own, and with its atoms relaxed, r²SCAN gives a bulk modulus of 244 GPa and a shear modulus of 208 GPa."], "on_the_method": {"caveats": ["With 864 k-points on the coarse mesh in place of 576, the bulk and shear moduli are 239 and 212 GPa, and single strains' stiffnesses move by up to 1%."]}}, "run_times": {"this_calculation": ["r²SCAN relaxation in a fixed cell for the elastic constants, 5 runs (3 atoms, 23×23×23 k-mesh): from 9 s (3 steps) to 80 s (4 steps) on 16 vCPUs, summing to 3.0 min.", "HSEsol relaxation in a fixed cell for the elastic constants, 4 runs (3 atoms, 576 k-points): from 57 s to 3.2 min (both of those: 4 steps) on 16 vCPUs, summing to 7.7 min.", "r²SCAN single point for the elastic constants, 8 runs (3 atoms): from 7 s (576 k-points) to 12 s (864 k-points) on 4 vCPUs (Intel Xeon), summing to 68 s.", "r²SCAN single point for the elastic constants, 4 runs (3 atoms, 23×23×23 k-mesh): 6 to 16 s each on 16 vCPUs, summing to 41 s.", "HSEsol single point for the elastic constants, 4 runs (3 atoms, 864 k-points): 36 to 56 s each on 16 vCPUs, summing to 3.0 min.", "Together these used 3.9 vCPU-hours."]}}